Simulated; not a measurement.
{"material": "amorphous Sc₀.₈Zn₀.₂O₁.₄ on GaN", "family": "amorphous insulators on GaN and silicon carbide", "design": {"channel": "GaN", "host": "Sc", "guest": "Zn", "share": 0.2, "nitrogen": 0}, "what": "one cell of amorphous Sc₀.₈Zn₀.₂O₁.₄", "formula": "Sc36Zn9O63", "method": "Quenched from the melt with the learned potential PET-MAD, which also gave the vibrations, and relaxed with its cell in r²SCAN (our DFT code). The gap with vibrations is from one snapshot, so its difference from the gap at rest is noisy. A gap is at Γ. It passes over one filled level for every 20 anions, and up to as many empty ones that are spread over fewer than ten atoms. Our DFT code is version 0.2.0, and VASP is version 6.6.1, in our patched build r10. PET-MAD gives forces in two ways, as the gradient of its energy and by a quicker direct prediction, which needn't agree with it. This cell was quenched with the gradient, and the glasses in the method's own check against measurements with the direct forces. The optical permittivity is from r²SCAN in VASP.", "check_against_measurements": {"summary": "Barriers for holes were compared with 18 photoemission values from three groups, mostly of simple oxides on GaN. A change of insulator within one group's values was 0.63 eV off, against 1.03 eV for predicting no change, but among the metal oxides alone it was hardly better than predicting no change. Barriers for electrons failed the same check (1.6 eV off, no better than no change), and oxynitrides, the interface's own dipole and the other properties are unchecked.", "properties": {"barrier for holes": {"bar": "missed, with an error in a change of 0.63 eV, where 0.5 was allowed and predicting no change gives 1.03", "least_change_taken_as_resolved": "0.65 eV"}}, "failed": {"barrier for electrons": "an error in a change of 1.63 eV, against a bar of 0.50 and 1.60 for predicting no change"}}, "known_limit": "Against 12 measured cases on GaN and SiC, ten of this method's conduction edges were within about 0.8 eV, as often high as low. MgO's was about 3 eV too low, and that of an oxide of Al and Ti 1.5 eV too high. So a change in the barrier for electrons between insulators was no better than predicting none.", "caveats": ["By our own rule, a cell is partly crystallised if its cations' strongest Bragg peak is over half a perfect crystal's. Glassy ones have 0.15 to 0.4 of it, and some lie between.", "The hybrid's gaps of these glasses can miss those of real films by about 2 eV either way. Silica's is 9.9 eV against a measured 8.9 (Afanas'ev and Stesmans, 2000), and MgO's barriers on GaN are 2.3 eV for holes and 0.1 for electrons, against a measured 1.2 and 2.8 (Supardan and colleagues, 2019)."], "quench_ps": 15.0, "partly_crystallised": false, "density_g_cm3": 4.089, "optical_permittivity_zz": 4.198, "gap_ev": {"r2scan": 4.023, "hse06": 5.144, "dielectric_dependent_pbe0": 5.774, "dielectric_dependent_pbe0_with_vibrations": 5.616}, "cations": {"Sc": {"anions_around": 5.889, "median_bond_angstrom": 2.114}, "Zn": {"anions_around": 4.222, "median_bond_angstrom": 2.007}}, "largest_force_left_ev_angstrom": 0.034, "structure_from_learned_potential": {"lattice_angstrom": [[10.925, 0.0, 0.0], [0.0, 10.925, 0.0], [0.0, 0.0, 10.925]], "sites_fractional": [["O", 0.1375, 0.1657, 0.4969], ["Sc", 0.1925, 0.0845, 0.3438], ["O", 0.7137, 0.1279, 0.046], ["O", 0.6362, 0.2998, 0.5908], ["Sc", 0.8223, 0.0896, 0.8975], ["Sc", 0.7039, 0.3763, 0.4356], ["O", 0.2697, 0.2245, 0.2197], ["Zn", 0.019, 0.2579, 0.837], ["Sc", 0.3343, 0.6804, 0.8247], ["O", 0.8142, 0.6174, 0.2245], ["O", 0.5673, 0.6485, 0.2373], ["Zn", 0.5696, 0.1618, 0.9171], ["Sc", 0.7705, 0.3264, 0.7409], ["O", 0.1825, 0.6009, 0.7366], ["O", 0.4891, 0.7083, 0.9459], ["O", 0.9281, 0.2309, 0.6678], ["Sc", 0.2866, 0.8077, 0.3784], ["Sc", 0.9649, 0.9305, 0.2446], ["O", 0.015, 0.0977, 0.9478], ["O", 0.8565, 0.2918, 0.9031], ["O", 0.1412, 0.4166, 0.6025], ["O", 0.1476, 0.5822, 0.3809], ["O", 0.6274, 0.4369, 0.7895], ["O", 0.5145, 0.9489, 0.0699], ["O", 0.9419, 0.7403, 0.8795], ["Sc", 0.2212, 0.4069, 0.803], ["Sc", 0.5076, 0.7346, 0.5777], ["O", 0.6442, 0.0424, 0.5333], ["O", 0.5985, 0.5223, 0.5054], ["O", 0.4819, 0.2302, 0.0497], ["O", 0.0534, 0.0998, 0.2272], ["O", 0.5427, 0.4751, 0.0376], ["O", 0.1747, 0.975, 0.7466], ["Sc", 0.2133, 0.4077, 0.3128], ["Sc", 0.372, 0.3783, 0.0514], ["Sc", 0.8943, 0.7144, 0.0673], ["Zn", 0.293, 0.8963, 0.6442], ["O", 0.2475, 0.2803, 0.9544], ["O", 0.1924, 0.7698, 0.5477], ["O", 0.603, 0.8916, 0.3084], ["Sc", 0.918, 0.4211, 0.0241], ["O", 0.2579, 0.026, 0.03], ["Sc", 0.5028, 0.0205, 0.4134], ["Zn", 0.4176, 0.6216, 0.0929], ["O", 0.1256, 0.9064, 0.3547], ["O", 0.7045, 0.9206, 0.878], ["O", 0.7944, 0.3567, 0.1646], ["O", 0.561, 0.1257, 0.2578], ["Sc", 0.9735, 0.5693, 0.3148], ["Sc", 0.0005, 0.5948, 0.759], ["O", 0.0334, 0.8607, 0.0862], ["Sc", 0.7291, 0.7536, 0.3222], ["Sc", 0.4679, 0.5229, 0.3547], ["Sc", 0.9259, 0.241, 0.2568], ["O", 0.3899, 0.6612, 0.4427], ["O", 0.4084, 0.1432, 0.531], ["Sc", 0.0411, 0.0844, 0.6473], ["Sc", 0.0661, 0.9122, 0.8941], ["O", 0.4567, 0.0655, 0.8163], ["Sc", 0.553, 0.1407, 0.6512], ["O", 0.0329, 0.3746, 0.3461], ["O", 0.6882, 0.1631, 0.7874], ["Sc", 0.6305, 0.2584, 0.1582], ["Sc", 0.7697, 0.6118, 0.5843], ["O", 0.4264, 0.8226, 0.7412], ["O", 0.68, 0.7484, 0.4988], ["O", 0.9256, 0.9724, 0.7773], ["Sc", 0.2744, 0.2664, 0.5765], ["Sc", 0.9748, 0.3626, 0.5328], ["O", 0.3776, 0.3344, 0.7177], ["O", 0.0202, 0.5806, 0.1163], ["Sc", 0.6863, 0.9929, 0.1724], ["O", 0.8502, 0.5018, 0.4473], ["O", 0.6828, 0.6871, 0.7407], ["O", 0.168, 0.2185, 0.7429], ["Sc", 0.5115, 0.4365, 0.6512], ["Sc", 0.6805, 0.5182, 0.1585], ["Zn", 0.2202, 0.8568, 0.0898], ["Sc", 0.0183, 0.8218, 0.5021], ["Sc", 0.2415, 0.5795, 0.5497], ["Sc", 0.5251, 0.8925, 0.8889], ["O", 0.2027, 0.765, 0.9317], ["O", 0.4137, 0.5922, 0.6736], ["O", 0.9206, 0.7191, 0.6324], ["Zn", 0.1488, 0.6005, 0.0012], ["Sc", 0.8159, 0.8234, 0.767], ["O", 0.3243, 0.756, 0.1903], ["O", 0.9457, 0.9857, 0.5241], ["Sc", 0.627, 0.5835, 0.8906], ["O", 0.3371, 0.4113, 0.4529], ["O", 0.8768, 0.4747, 0.6801], ["O", 0.0488, 0.4577, 0.8831], ["O", 0.8265, 0.0618, 0.2782], ["Sc", 0.399, 0.0856, 0.1457], ["Zn", 0.803, 0.0768, 0.4648], ["O", 0.9245, 0.7655, 0.3581], ["O", 0.7995, 0.8486, 0.1568], ["O", 0.3038, 0.5235, 0.9444], ["Zn", 0.2833, 0.1141, 0.8436], ["O", 0.7786, 0.5702, 0.9946], ["O", 0.5943, 0.3952, 0.2878], ["Sc", 0.137, 0.1749, 0.0715], ["Zn", 0.4895, 0.8195, 0.1947], ["O", 0.4116, 0.8842, 0.5061], ["O", 0.3429, 0.4841, 0.2035], ["O", 0.8415, 0.2537, 0.4303], ["O", 0.3481, 0.9882, 0.2969], ["O", 0.0278, 0.313, 0.1121]]}, "structure_after_r2scan": {"lattice_angstrom": [[10.836, 0.065, 0.098], [0.065, 10.943, 0.072], [0.098, 0.072, 11.011]], "sites_fractional": [["O", 0.1365, 0.1699, 0.4966], ["Sc", 0.1881, 0.0865, 0.3433], ["O", 0.7127, 0.1283, 0.0455], ["O", 0.638, 0.3014, 0.5936], ["Sc", 0.8225, 0.0894, 0.8967], ["Sc", 0.7051, 0.3789, 0.4377], ["O", 0.2675, 0.2264, 0.217], ["Zn", 0.0179, 0.259, 0.8333], ["Sc", 0.3351, 0.6791, 0.8233], ["O", 0.8144, 0.6172, 0.225], ["O", 0.5652, 0.6483, 0.2358], ["Zn", 0.5696, 0.1565, 0.9193], ["Sc", 0.7693, 0.3261, 0.7425], ["O", 0.182, 0.6003, 0.7376], ["O", 0.4876, 0.7058, 0.9477], ["O", 0.9286, 0.2307, 0.668], ["Sc", 0.2886, 0.8117, 0.3788], ["Sc", 0.9646, 0.9297, 0.2428], ["O", 0.0165, 0.0974, 0.945], ["O", 0.8538, 0.2916, 0.9034], ["O", 0.1397, 0.4184, 0.6027], ["O", 0.146, 0.5823, 0.3836], ["O", 0.6253, 0.4382, 0.7915], ["O", 0.5156, 0.9489, 0.0701], ["O", 0.9431, 0.7399, 0.8788], ["Sc", 0.2228, 0.4051, 0.8037], ["Sc", 0.5074, 0.7331, 0.5757], ["O", 0.6446, 0.0434, 0.5328], ["O", 0.5974, 0.5245, 0.5055], ["O", 0.4793, 0.2295, 0.0487], ["O", 0.0519, 0.0997, 0.2252], ["O", 0.5451, 0.4697, 0.0424], ["O", 0.1769, 0.9754, 0.7479], ["Sc", 0.2144, 0.4074, 0.3142], ["Sc", 0.3685, 0.3777, 0.0517], ["Sc", 0.895, 0.7143, 0.067], ["Zn", 0.2939, 0.8948, 0.6444], ["O", 0.2481, 0.2796, 0.9524], ["O", 0.192, 0.771, 0.5481], ["O", 0.6001, 0.8918, 0.3082], ["Sc", 0.9168, 0.4195, 0.022], ["O", 0.2599, 0.0258, 0.0305], ["Sc", 0.5031, 0.0237, 0.4144], ["Zn", 0.4182, 0.6207, 0.0969], ["O", 0.1237, 0.9073, 0.3545], ["O", 0.7035, 0.9197, 0.8781], ["O", 0.7935, 0.3558, 0.1629], ["O", 0.5587, 0.1274, 0.2559], ["Sc", 0.9744, 0.5685, 0.3139], ["Sc", 0.9995, 0.5929, 0.7589], ["O", 0.0344, 0.8603, 0.0849], ["Sc", 0.7291, 0.7541, 0.3219], ["Sc", 0.4673, 0.5232, 0.3558], ["Sc", 0.9253, 0.243, 0.2563], ["O", 0.3894, 0.6623, 0.4423], ["O", 0.4102, 0.1438, 0.5335], ["Sc", 0.0414, 0.0833, 0.6481], ["Sc", 0.0663, 0.9108, 0.8929], ["O", 0.4578, 0.0635, 0.8181], ["Sc", 0.5539, 0.1415, 0.652], ["O", 0.0327, 0.3759, 0.3428], ["O", 0.6885, 0.1619, 0.7872], ["Sc", 0.6268, 0.2621, 0.1553], ["Sc", 0.772, 0.6126, 0.586], ["O", 0.428, 0.8208, 0.7412], ["O", 0.681, 0.7483, 0.4984], ["O", 0.9263, 0.9721, 0.7785], ["Sc", 0.2746, 0.2668, 0.5768], ["Sc", 0.9763, 0.3624, 0.5329], ["O", 0.3783, 0.3333, 0.7146], ["O", 0.0213, 0.5796, 0.1147], ["Sc", 0.6857, 0.9947, 0.1736], ["O", 0.8517, 0.5023, 0.4488], ["O", 0.6847, 0.687, 0.7426], ["O", 0.1692, 0.2181, 0.7414], ["Sc", 0.5127, 0.4378, 0.6529], ["Sc", 0.6817, 0.5184, 0.1595], ["Zn", 0.2217, 0.8557, 0.0876], ["Sc", 0.0172, 0.8209, 0.4997], ["Sc", 0.2406, 0.5805, 0.5498], ["Sc", 0.5235, 0.8909, 0.8896], ["O", 0.2038, 0.7646, 0.932], ["O", 0.4119, 0.5928, 0.6717], ["O", 0.9209, 0.7185, 0.6323], ["Zn", 0.1507, 0.601, 0.0001], ["Sc", 0.8171, 0.8236, 0.7669], ["O", 0.3249, 0.7587, 0.192], ["O", 0.9466, 0.9854, 0.528], ["Sc", 0.6282, 0.5824, 0.8927], ["O", 0.3366, 0.4118, 0.4522], ["O", 0.8757, 0.4738, 0.6802], ["O", 0.0475, 0.4543, 0.8808], ["O", 0.8245, 0.061, 0.2791], ["Sc", 0.3983, 0.0854, 0.1465], ["Zn", 0.8052, 0.0773, 0.4632], ["O", 0.923, 0.7667, 0.3569], ["O", 0.8, 0.8492, 0.1572], ["O", 0.3051, 0.5205, 0.9414], ["Zn", 0.283, 0.1118, 0.8438], ["O", 0.7798, 0.5718, 0.9961], ["O", 0.5965, 0.3953, 0.2912], ["Sc", 0.1355, 0.1736, 0.0684], ["Zn", 0.4919, 0.8186, 0.1934], ["O", 0.4124, 0.8845, 0.5056], ["O", 0.342, 0.4854, 0.2031], ["O", 0.8431, 0.2539, 0.4305], ["O", 0.3467, 0.9917, 0.3005], ["O", 0.0272, 0.3128, 0.1108]]}, "run_times": ["r²SCAN and HSE06 on the channel's crystal in our DFT code (4 atoms): 11 s on 16 vCPUs (Intel Xeon).", "melt and quench of the insulator on the channel with PET-MAD, 10 runs (297 atoms): 1,403 to 1,915 s each on 16 vCPUs (AMD EPYC).", "r²SCAN relaxation of the stack in our DFT code, 10 runs (387 atoms): 379 to 889 s each on 16 vCPUs (Intel Xeon).", "melt, quench and vibrations of the glass with PET-MAD, on its energy's gradient, 6 runs (108 atoms): 2,308 to 2,573 s each on 4 vCPUs (Intel Xeon).", "r²SCAN relaxation of the glass in our DFT code, 6 runs (108 atoms): 99 to 615 s each on 16 vCPUs (AMD EPYC, Intel Xeon).", "levels of the glass in our DFT code, once with HSE06 and twice with dielectric-dependent PBE0, 6 runs (108 atoms): 264 to 741 s each on 16 vCPUs (AMD EPYC, Intel Xeon)."]}